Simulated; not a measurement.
{"formula": "Li4RaB2N4", "space_group": "C2/c", "property": "relaxed structure and formation energy", "method": {"name": "r²SCAN", "program": "dft", "known_error": "On compounds other than oxides and halides in our tests, it missed measured formation enthalpies by 0.06 eV per atom and volumes by 1.6% on average."}, "notes": ["A learned potential took the relaxation's first steps, and DFT finished it. No distortion of lower symmetry was looked for, except any that an order of spins or orbitals brings, so the crystal may be unstable against one.", "The values with spin–orbit coupling rest on a further run, with no atom moved. All the others leave it out.", "The hull is built from a list of measured and predicted phases of these elements, in the same method. Most of those were relaxed by a learned potential and then loosely by DFT, which in a few left the potential's cell as it was.", "A label such as Li1 counts that element's sites, in the structure's order.", "The formation energy is relative to bcc Li, bcc Ra, α-rhombohedral B and N₂ molecules.", "Nearly all the compounds of Ra from which the hull is built are copies of like elements' compounds, so a missing competing phase is likelier than usual.", "Radium has no stable isotope, so this crystal is radioactive.", "The gap in r²SCAN is typically 20 to 30% too narrow, by our tests."], "caution": "Some of these results are doubtful; see the notes after them.", "structure": {"cell": {"a": 8.2, "b": 8.133, "c": 8.113, "beta": 105.4}, "sites": [["Li", "8f", 0.082, 0.0902, 0.1225], ["Li", "8f", 0.1328, 0.3043, 0.3783], ["Ra", "4e", 0, 0.686, 0.25], ["B", "8f", 0.2245, 0.4465, 0.0952], ["N", "8f", 0.1198, 0.3339, 0.1284], ["N", "8f", 0.1698, 0.0581, 0.4401]], "relaxed_in": "r²SCAN", "before_relaxation": {"source": "a guess, made by putting other elements into another crystal's structure, with its cell estimated from like compounds, by learned potentials and a fit to DFT's volumes", "space_group": "P-1", "cell": {"a": 5.435, "b": 5.966, "c": 8.662, "alpha": 80.37, "beta": 74.97, "gamma": 89.84}, "sites": [["Li", "2i", 0.0218, 0.166, 0.3931], ["Li", "2i", 0.1624, 0.573, 0.8698], ["Li", "2i", 0.1669, 0.9862, 0.868], ["Li", "2i", 0.4429, 0.8334, 0.6078], ["Ra", "2i", 0.3393, 0.6876, 0.2406], ["B", "2i", 0.2119, 0.3396, 0.6024], ["B", "2i", 0.2975, 0.2252, 0.0943], ["N", "2i", 0.1255, 0.2461, 0.0073], ["N", "2i", 0.1987, 0.5576, 0.6222], ["N", "2i", 0.2119, 0.117, 0.5925], ["N", "2i", 0.4802, 0.207, 0.1735]]}}, "values": {"formation_energy_eV_per_atom": -1.023, "energy_above_hull_meV_per_atom": 0, "cohesive_energy_eV_per_atom": 4.6, "band_gap_eV": 3.2, "gap_is_direct": false, "least_direct_gap_eV": 3.56, "density_g_per_cm3": 4.22, "volume_Å3_per_atom": 11.86, "magnetic_order": "none", "formation_energy_with_spin_orbit_eV_per_atom": -1.022, "band_gap_with_spin_orbit_eV": 3.21, "least_direct_gap_with_spin_orbit_eV": 3.57, "dimensions_of_bonding": 3, "is_polar": false, "nearest_neighbours_Å": {"B–N": 1.33, "Li–N": 2.01, "Ra–N": 2.97}, "neighbours": {"Li1": "4 N (2 at 2.01, 1 at 2.17 and 1 at 2.50 Å) and 2 Li at 2.48 and 2.55 Å [LiN₄, with angles of 94 to 126°]", "Li2": "4 N (1 at 2.02, 2 at 2.07 and 1 at 2.19 Å) [LiN₄ tetrahedron, angles 100 to 121°]", "Ra": "6 N (2 at 2.97, 2 at 3.24 and 2 at 3.26 Å) and 6 B (4 at 3.11 and 2 at 3.16 Å) [4 more N at 3.51 to 3.61 Å]", "B": "2 N at 1.33 and 1.34 Å (179° apart)", "N1": "1 B at 1.33 Å, 3 Li (1 at 2.01, 1 at 2.02 and 1 at 2.07 Å) and 3 Ra (1 at 2.97, 1 at 3.24 and 1 at 3.26 Å)", "N2": "1 B at 1.34 Å and 5 Li (4 at 2.01 to 2.19 and 1 at 2.50 Å)"}, "shortest_distances_of_other_pairs_Å": {"Li–B": 2.66, "Li–Ra": 3.36}, "lowest_mixture_of_other_formulas": [{"formula": "Li3BN2", "space_group": "P2_1/c", "share_of_atoms": 0.727, "formation_energy_eV_per_atom": -0.96, "structure_is_from": "the Materials Project"}, {"formula": "Ra3B2N4", "space_group": "P2_12_12_1", "share_of_atoms": 0.273, "formation_energy_eV_per_atom": -1.095, "structure_is_by_analogy": true}], "energy_above_that_mixture_meV_per_atom": -26}, "notes_on_the_results": {"notes": ["The crystal's relaxation moved far from the starting structure.", "The crystal's relaxation began in space group P-1 with 22 atoms in the primitive cell, and ended within 0.03 Å of the higher symmetry of space group C2/c.", "Through its 4 N, Li1 shares edges with 4 Li, and corners with 6 Li (Li–N–Li 98 to 135°) and 3 Ra. Through its 4 N, Li2 shares edges with 4 Li and 1 Ra, and corners with 4 Li (Li–N–Li 98 to 130°) and 4 Ra. Through its 6 N, Ra shares edges with 2 Li and 4 Ra, and corners with 14 Li and 4 Ra (Ra–N–Ra 125°). That count leaves out B.", "No other structure of this formula was found to lie lower.", "No moments survive from a start with parallel spins.", "The band gap is indirect, from the zone-boundary point k = (0, 1, 0) to Γ. The least direct gap lies at Γ. Here k is in the reciprocal axes of the conventional cell."]}, "run_times": {"relaxation_and_ground_state": ["The learned potential PET-MAD, first guess at the structure, which DFT may not use (22 atoms): 17 s on 4 vCPUs (AMD EPYC).", "r²SCAN single point (22 atoms, 36 k-points, spin-polarised): 11 s on 16 vCPUs (AMD EPYC).", "r²SCAN single point (22 atoms, 30 k-points): 20 s on 4 vCPUs (Intel Xeon).", "r²SCAN relaxation, 3 runs (22 atoms): from 19 s (40 k-points, 5 steps) to 2.0 min (36 k-points, 20 steps) on 16 vCPUs (Intel Xeon), summing to 2.7 min.", "r²SCAN single point with band energies, 3 runs (22 atoms, 40 k-points): from 4 s (bands at 29 k-points) to 23 s (bands at 180 k-points) on 16 vCPUs, summing to 31 s.", "r²SCAN+SOC single point with band energies (22 atoms, 30 k-points, bands at 14 k-points): 68 s on 16 vCPUs (Intel Xeon).", "Together these used 75 vCPU-minutes."]}}